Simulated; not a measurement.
{"formula": "SnSe", "space_group": "Cmcm", "property": "Mössbauer parameters", "of": {"nucleus": "119Sn"}, "method": {"name": "r²SCAN+rVV10", "program": "dft", "known_error": "In our tests its isomer shifts missed 27 measured ones by 0.12 mm/s on average, and its splittings were typically a quarter off, and too large for tin(II)."}, "notes": ["The parameters are for atoms at rest. Velocities are for the γ ray of 23.87 keV. The splitting has the sign of eQVzz, for the excited level's tabulated quadrupole moment Q of −132 mb (Stone, IAEA, INDC(NDS)-0833, 2021).", "The isomer shift is against CaSnO₃ or SnO₂, from the density at the nucleus by a straight line that is fitted to the measured shifts of 27 sites. How well it ranks similar crystals hasn't been tested.", "Spin–orbit coupling is left out, which can move the gradients at and beside Sn. In our tests it moved some heavy elements' by next to nothing, and Bi's in Bi₂Se₃ by over half.", "Where the asymmetry is near 1, the signs and Vzz's axis say little.", "The remaining notes are on the crystal's structure and ground state.", "A crystal with this formula and space group has been made, but this one began from another, predicted structure, and needn't have the same arrangement of atoms."], "caution": "The crystal's structure or ground state is in some doubt; see the notes after the results.", "values": {"sites": {"Sn": {"isomer_shift_mm_per_s": 3.3, "quadrupole_splitting_mm_per_s": 1.4, "Vzz_1e21_V_per_m2": -15.2, "asymmetry": 0.86, "Vzz_axis": "along b"}}}, "structure": {"cell": {"a": 3.854, "b": 11.49, "c": 6.038}, "sites": [["Sn", "4c", 0, 0.1563, 0.25], ["Se", "4c", 0, 0.8217, 0.25]], "relaxed_in": "r²SCAN+rVV10", "starting_structure": "a calculated one from the Materials Project"}, "ground_state": {"method": "r²SCAN+rVV10", "program": "dft", "energy_above_hull_meV_per_atom": 128, "magnetic_order": "none"}, "notes_on_the_results": {"notes": ["By Löwdin's projections, Sn's valence shell holds 1.83 s and 1.81 p electrons, of which the p orbital along the axis of Vzz holds 0.73 electrons, and the two across it 0.54 each on average. These counts move charge from anions to cations, so they compare only between sites with like neighbours, and to about 0.03 electron. In our tests an imbalance of under 0.2 electron followed the gradient poorly. In a few test crystals an s electron was worth about +3.6 mm/s of shift, and a p electron −0.4.", "The remaining notes are on the crystal's structure and ground state.", "The crystal lies 128 meV per atom above another structure of this formula, one from the Materials Project in space group Pnma.", "In r²SCAN+rVV10, a gap as narrow as this crystal's is often half the real one, or less."]}, "run_times": {"this_property": ["r²SCAN+rVV10 single point with electric field gradients (4 atoms, 288 k-points): 15 s on 4 vCPUs (Intel Xeon).", "r²SCAN+rVV10 single point (4 atoms, 288 k-points): 17 s on 4 vCPUs (Intel Xeon).", "Together these used 2.1 vCPU-minutes."]}}